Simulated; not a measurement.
{"formula": "Ca3YIn4", "space_group": "P4/mmm", "property": "optical response and colour of a metal", "method": {"name": "r²SCAN", "program": "dft", "known_error": "In our tests on 21 metals, its reflectance near 633 nm missed the measured one by 4 percentage points in the median, but by 19 to 28 in copper, TiN and AuAl₂, and in an earlier test by 38 in VN."}, "notes": ["The spectrum is that of independent particles, without local fields or spin–orbit coupling. The free electrons' damping isn't calculated, but taken as 0.1 eV. The transitions between bands are smeared by 0.1 eV, and their lifetimes, which would smooth peaks and dips, are left out.", "A reflectance is a flat surface's at normal incidence, and the colour is that of its mirror reflection in daylight. They and ε are means over polarisations. The film is free-standing and has that mean ε, and the sunlight is AM1.5G. The sphere is far smaller than the wavelength, and a value for a range is a mean over photon energy.", "The lowest plasmon is taken as the first energy at which ε₁ rises through zero with an ε₂ under 2, or under 5 if that zero is sharp. The strongest peak of energy loss can lie far higher. Over 8 eV ε₁ often grazes zero, so the plasmon can be many eV wide, and another zero could have counted. Its energy hasn't been tested against measurement."], "values": {"unscreened_plasma_energy_of_free_electrons_eV": 4.98, "least_unscreened_plasma_energy_over_polarisations_eV": 4.79, "polarisation_of_plasmon_and_onset": "none, as they are those of the mean ε", "lowest_plasmon_eV": 11.66, "interband_onset_eV": null, "reflectance_percent": {"450 nm": 60, "550 nm": 63, "633 nm": 59, "650 nm": 59}, "permittivity_at_633_nm": {"ε1": -4.9, "ε2": 21}, "interband_ε2": {"0.5 eV": 36, "0.75 eV": 25, "1 eV": 21, "1.25 eV": 20, "1.5 eV": 19, "2 eV": 20, "3 eV": 8.8, "5 eV": 5.0}, "plasmonic_quality_−ε1/ε2_at_633_nm": 0.23, "colour_CIELAB": {"L*": 83, "a*": -3, "b*": 1, "C*": 3}, "sunlight_absorbed_by_an_opaque_piece_percent": 37, "daylight_through_a_10_nm_film_percent": 24, "width_of_hyperbolic_range_eV": 0.0, "absorption_of_a_small_sphere_in_water_um2_per_um3": {"400 to 700 nm": 19, "700 to 1350 nm": 6.6}, "mean_interband_ε2_from_800_to_2500_nm": 23}, "structure": {"cell": {"a": 3.8, "c": 15.411}, "sites": [["Ca", "1a", 0, 0, 0], ["Ca", "2g", 0, 0, 0.2525], ["Y", "1b", 0, 0, 0.5], ["In", "2h", 0.5, 0.5, 0.1275], ["In", "2h", 0.5, 0.5, 0.3799]], "relaxed_in": "r²SCAN", "starting_structure": "a calculated one from the Alexandria database"}, "ground_state": {"method": "r²SCAN", "program": "dft", "energy_above_hull_meV_per_atom": 6, "magnetic_order": "none"}, "notes_on_the_results": {"notes": ["The free electrons' plasma energy is 4.98 eV (5.1 across c and 4.8 along c). With the transitions between bands, the lowest plasmon lies at 11.66 eV, where the mean ε₁ rises through zero and ε₂, with the free electrons' part, is 0.20.", "Up to 8 eV, the mean ε₂ of the transitions between bands has a local peak of 2.8 at 7.5 eV. It is already over 1 at 0.3 eV, the lowest energy that is looked at, so no onset is given. A clear window, in which it stays under 1 just above the plasmon, is looked for only where the plasmon lies under 5 eV.", "The absorption of a small sphere of it in water has no strong, clear peak between 0.5 and 5 eV, but rises to 92 μm² per μm³ by 5 eV. The sphere's plasmon needs ε₁ near −3.5 and a small ε₂."]}, "run_times": {"this_property": ["r²SCAN single point with independent-particle optics (8 atoms, 256 k-points, 81 empty bands, k·p interpolation between the k-points): 25 min on 4 vCPUs (AMD EPYC)."]}}